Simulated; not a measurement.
{"material": "amorphous Si₇₂Al₂₈ oxynitride with 51% N", "nominal_atomic_percent": {"Al": 11.28, "N": 30.45, "O": 29.26, "Si": 29.01}, "how_its_cells_were_made": "The learned potential PET-MAD-S 1.6 cooled 6 melts of about 101 atoms (starting temperature 3700 to 4100 K) at 82 to 89 K/ps, with its pressure corrected to DFT's, to 45% of their starting temperature, and then to 300 K in a few ps. VASP, in r²SCAN+rVV10 without spin, then relaxed each glass's atoms and volume at 0 K. Springs kept the hot anions from pairing. So fast a quench leaves more disorder than a real glass has, and the composition may really crystallise or unmix.", "cell": "Number 3 of 6. One cell's values scatter about the glass's.", "atoms_in_the_cell": {"Al": 11, "N": 31, "O": 30, "Si": 30}, "structure": {"method": "A learned potential's quench, last relaxed in r²SCAN+rVV10 by our DFT code.", "cubic_cell_side_angstrom": 10.573, "positions_angstrom": {"Al": [[6.45, 2.81, 4.26], [5.8, 0.15, 4.28], [5.67, 5.42, 4.88], [2.39, 8.73, 1.58], [6.09, 8.11, 4.61], [1.96, 5.57, 1.53], [5.6, 6.83, 10.03], [9.06, 4.76, 8.86], [10.27, 1.74, 9.29], [4.15, 3.65, 2.55], [8.73, 9.37, 6.89]], "N": [[8.53, 2.71, 8.8], [0.42, 7.05, 4.24], [8.16, 8.17, 8.11], [0.75, 0.14, 8.71], [3.65, 5.26, 2.02], [3.27, 9.37, 10.05], [4.35, 5.48, 6.18], [6.06, 8.7, 9.88], [8.72, 7.9, 5.66], [0.86, 4.09, 2.52], [0.82, 9.61, 0.68], [9.74, 4.77, 4.74], [4.51, 2.18, 1.32], [8.49, 5.33, 7.19], [1.6, 7.92, 8.79], [6.18, 6.23, 1.13], [2.26, 5.07, 7.98], [3.02, 2.4, 3.43], [8.68, 2.54, 6.03], [6.53, 1.38, 3.17], [7.3, 1.98, 0.67], [6.4, 6.95, 6.02], [4.16, 8.09, 7.51], [4.89, 9.39, 5.09], [1.2, 7.15, 1.69], [9.51, 8.68, 2.55], [0.14, 2.35, 4.08], [9.08, 0.41, 2.13], [8.13, 4.68, 10.45], [10.05, 2.36, 0.49], [1.89, 4.41, 5.2]], "O": [[5.97, 6.17, 8.45], [9.17, 0.1, 4.8], [0.49, 1.14, 6.32], [2.93, 10.34, 2.34], [5.31, 4.02, 3.74], [8.31, 7.29, 0.02], [0.74, 2.97, 8.64], [3.28, 2.9, 9.41], [1.93, 1.88, 1.05], [0.57, 6.55, 6.56], [3.85, 6.7, 9.87], [9.1, 6.05, 2.15], [1.57, 4.32, 0.13], [8.77, 9.73, 10.37], [6.26, 2.31, 7.51], [4.44, 0.37, 7.26], [8.61, 3.19, 2.67], [5.51, 6.73, 3.63], [7.13, 9.42, 3.84], [5.51, 1.65, 5.3], [8.16, 0.35, 7.38], [5.76, 3.43, 9.8], [3.98, 7.92, 1.85], [5.0, 0.86, 9.69], [2.41, 9.84, 6.41], [7.11, 4.28, 5.1], [5.55, 10.33, 1.28], [0.03, 9.2, 6.54], [10.49, 5.73, 9.07], [3.66, 2.92, 6.74]], "Si": [[1.45, 9.51, 9.72], [10.36, 7.82, 5.61], [9.78, 9.72, 1.14], [9.93, 3.75, 3.39], [9.89, 1.52, 5.29], [4.02, 9.52, 6.52], [0.64, 5.58, 5.11], [4.88, 1.83, 6.79], [7.84, 1.92, 7.44], [6.05, 1.28, 1.6], [10.32, 7.19, 2.56], [4.79, 6.54, 2.1], [1.07, 10.41, 7.07], [4.97, 9.9, 10.36], [0.87, 3.07, 1.06], [8.55, 4.29, 5.88], [7.78, 8.56, 9.73], [3.09, 4.47, 6.53], [8.77, 1.94, 1.53], [7.89, 6.02, 0.93], [1.66, 3.15, 3.98], [7.89, 6.96, 6.91], [1.99, 3.83, 9.12], [1.09, 6.38, 8.23], [5.12, 6.67, 7.16], [3.03, 1.32, 2.11], [7.37, 3.22, 10.09], [8.66, 9.91, 3.39], [4.6, 2.37, 10.14], [3.31, 7.95, 9.02]]}}, "density": {"method": "The volume that VASP's r²SCAN+rVV10 gave after the learned potential's quench.", "known_error": "It was 4% from the measured density (root mean square) in 45 oxide glasses and dense films.", "g_per_cm3": 2.89}, "thermal_conductivity": {"method": "Calculated by the harmonic theory of Allen and Feldman, in r²SCAN+rVV10 without spin, by our plane-wave PAW DFT code. That relaxed the cell's atoms again at its volume, to 0.003 eV/Å, and found its force constants by perturbation theory, at 500 eV and Γ. They were interpolated to 4×4×4 wavevectors, with the long-ranged forces of the Born charges. A mode's diffusivity sums its couplings to the others by the heat flux, and we gave that sum's delta function a Gaussian's standard deviation of 1.6 meV, which is four spacings of the lower half of the modes. The modes have Bose–Einstein statistics, and the structure is frozen at every temperature. Anharmonicity, the long free paths of sound waves, any electrons' heat and a film's interfaces are left out.", "known_error": "It usually reads low, and it failed its check on films. For about 55 bulk oxide glasses at room temperature, it gave a median 0.8 of the measured value, and 0.65 to 1.1 for eight in ten. About a quarter of those were measured as diffusivities, which we multiplied by our own heat capacities. For 19 oxide and nitride films the median was 0.8 too, but that range was 0.5 to 1.6, and it predicted the changes between one laboratory's films no better than assuming none. In–Zn and In–Ga–Zn oxides read 0.45 to 0.75, and no oxide of Hf or Zr could be checked. Other temperatures are nearly unchecked, and the cold values can be much lower still, as Si₃N₄'s was at 100 K.", "cautions": ["Some of these results are doubtful; see the notes after them."], "at_300_k_w_per_m_k": 1.31, "along_x_y_and_z_at_300_k_w_per_m_k": [1.29, 1.43, 1.22], "by_temperature_w_per_m_k": {"100 K": 0.51, "150 K": 0.804, "200 K": 1.02, "250 K": 1.19, "300 K": 1.31, "400 K": 1.48, "500 K": 1.58, "600 K": 1.65}, "notes_on_the_results": {"cautions": ["In this cell, halving or doubling the Gaussian changes the value at 100 K by 12%."]}}, "dielectric_response": {"method": "Perturbation theory in r²SCAN+rVV10 by our DFT code, on a shifted 2×2×2 mesh, with the ions' part from the harmonic modes at Γ. One soft mode can dominate that part in a cell.", "known_error": "These weren't themselves checked against measurements. In 356 oxide cells both constants were a median 2% above those of a method in VASP, whose static constant erred by about 25% against measured oxides. That one was 1.6 to 1.8 times too high for five of nine films with much La or Zr, and only 0.4 to 0.6 of the four highest measured constants, those of Nb₂O₅, SrTa₂O₆, LaLuO₃ and a bismuth borate.", "electronic_dielectric_constant": 3.28, "static_dielectric_constant": 7.09, "mean_born_charges_e": {"Al": 2.75, "N": -2.26, "O": -1.93, "Si": 3.26}}, "run_times": ["r²SCAN+rVV10 relaxation, perturbation theory with a field and Allen–Feldman sums in our DFT code (102 atoms): 337 s on 16 vCPUs (AMD EPYC)."]}